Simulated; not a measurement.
{"step": "Al(CH3CH(CH2)CH3)(acac)* → Al(acac)* + CH3CH(CH2)CH3*", "abbreviations": {"CH3CH(CH2)CH3": "isobutyl, C4H9", "acac": "acetylacetonate, C5H7O2"}, "face": "CoAl(110)", "about": "Part of a network of reactions for the thermal atomic layer deposition of CoAl on itself. The slab was cut from the crystal at rev-vdW-DF2's lattice (a = 2.839 Å), and is 6.2 Å thick, with its lowest 50% of atoms held and Al and Co outermost. It's the face that NiAl and RhAl have lowest in rev-vdW-DF2, and its surface energy is 5% above that of CoAl's own lowest, (210), at the middle of the film's range of chemical potentials. In rev-vdW-DF2's tests of this slab with Cl, CO and an adatom, a finer k-mesh than the energies' moved an energy of adsorption by up to 0.02 eV (0.8%), a wider cell (where the site was the same) by 0.006 eV (0.3%), and more held layers by 0.04 eV (1.9%), where the percentages are of those energies' mean size. The clean slab has no moment in rev-vdW-DF2, but r²SCAN+rVV10 has a magnetic state that is 41 meV an atom lower, which isn't used.", "method": "Plane-wave PAW DFT in our DFT code. rev-vdW-DF2 made the structures and vibrations, from starts that learned potentials proposed, and r²SCAN+rVV10, optB88-vdW and RPBE are single points on those structures. optB88-vdW is close kin to rev-vdW-DF2, so their agreement shows little, and RPBE has no dispersion, so it binds large fragments too weakly. A star marks what is adsorbed. Each fragment is alone in its cell on a clean face, where a film that grows is crowded and rough. Energies are electronic, with no zero-point energy unless they say so. The slab is Al56Co56, with its lowest 56 atoms held, in a cell of 1.60 nm² by 25 Å, with a dipole correction. Its k-mesh is 2×2 shifted for structures and 2×2 shifted for energies, which are extrapolated from a Gaussian smearing of 0.2 eV. Each energy had a search for lower electronic states. rev-vdW-DF2's also tested for a magnet, and the other methods have spin only where it found one. Wavenumbers are with the slab held still, so by the reduced mass the stretch of a bond to one of its atoms is too low, by up to about half where that atom is much the lighter. Reactants and products are each at their lowest found, and apart, from runs that aren't among those timed here. Atoms count as bonded within 1.22 times the sum of their covalent radii plus 0.1 Å, and hollows of different stacking aren't told apart.", "search": "The learned potential PET-MAD began 18 scans and 40 guesses with the bonds half made, and refined the lowest, which it also tried at 24 other places. Another learned potential climbed from 32 copies of the lowest tops. DFT tried 1 of the lowest paths, and a lower one may exist. Moves between sites and conformers are taken to be faster than the step. One calculator jumped between all these structures, which is the likely cause of any warning on its trajectory's energy.", "known_errors": ["Against 15 barriers of small molecules on Ru, Rh, Ir and NiAl, derived from measurements (three are those of functionals that match molecular beams, one of them RPBE), the mean absolute error was 0.41 eV (46% of the mean size) in rev-vdW-DF2, 0.50 (55%) in r²SCAN+rVV10, 0.35 (39%) in optB88-vdW and 0.16 (18%) in RPBE. On average rev-vdW-DF2 put the 7 from the gas 0.56 eV (77%) too low, the 5 splittings on the surface 0.29 eV (31%) too low and the 3 recombinations 0.28 eV (22%) too high. In rev-vdW-DF2, 29 differences between them of over 0.2 eV (0.87 on average) were 58% off, and 86% had the right sign. So rev-vdW-DF2 missed our pass mark (0.2 eV and 25%, with differences under 50% off and 85% right in sign). RPBE met it. Trends between faces are barely tested. No measured case had a halogen, a precursor or a large ligand, or was on Mo or a silicide.", "In all 26 whole reactions that were checked against tabulated enthalpies (of metal halides, carbonyls and RuO₄), all four methods put the way from the gaseous precursor to the film too far uphill, by a mean 1.6 to 1.9 eV a molecule (47% to 57% of the mean size). Their spread doesn't show this error, and how it's shared among the steps is unknown.", "A random 162 steps were searched again on PET-MAD alone, about three times as hard and from another seed. In rev-vdW-DF2 its top was over 0.1 eV lower (about 14% of a typical barrier) in 24, and that much higher in 11. Only 10 of the lower ones were converged saddles that lead to the products, and those were at most 0.5 eV lower.", "As a test of the program alone, VASP made r²SCAN+rVV10 single points on the same structures for 1099 steps of smaller fragments without spin. Its barriers differed from our DFT code's by a mean 0.004 eV (0.6% of their mean size), and by at most 0.03."], "outcome": "The top is a saddle that was converged on DFT's forces, with a negative curvature along its mode. DFT relaxations from its two sides gave the structures before and after it. Those could stop at 0.05 eV/Å, so either may be a shelf and no true minimum.", "top_above_the_reactants_eV": {"r²SCAN+rVV10": 0.62, "optB88-vdW": 0.73, "RPBE": 0.07}, "reaction_energy_eV": {"rev-vdW-DF2": 0.23, "r²SCAN+rVV10": 0.14, "optB88-vdW": 0.31, "RPBE": -0.58, "range": "0.89 eV, 283% of their mean size (0.17 eV without RPBE)", "signs": "differ, but only by RPBE's"}, "rates": {"about": "By transition-state theory, at kT/h over the highest in free energy of the top and the two sides, with no tunnelling, diffusion or count of equivalent paths. Where two fragments meet, a constant is per site, and is to be multiplied by both coverages. The adsorbate's atoms vibrate harmonically on a rigid slab, with imaginary modes and those under 50 cm⁻¹ raised to that, which understates the entropy of what is loosely bound.", "°C": [200, 300, 400], "forward": {"rev-vdW-DF2_zero_point_change_to_the_top_eV": -0.02, "rev-vdW-DF2_prefactor_over_the_top_at_300_°C_per_s": "4.4e+14", "log10_rate_constant_per_s": {"rev-vdW-DF2": [7.5, 8.8, 9.7], "r²SCAN+rVV10": [8.2, 9.4, 10.2], "optB88-vdW": [7.0, 8.5, 9.4], "RPBE": [13.0, 13.1, 13.1], "range": [6.0, 4.6, 3.7], "range_without_RPBE": [1.2, 0.9, 0.8]}}, "backward": {"rev-vdW-DF2_zero_point_change_to_the_top_eV": 0.0, "rev-vdW-DF2_prefactor_over_the_top_at_300_°C_per_s": "2.1e+12", "log10_rate_constant_per_s": {"rev-vdW-DF2": [7.5, 8.4, 9.0], "r²SCAN+rVV10": [7.2, 8.1, 8.7], "optB88-vdW": [7.9, 8.7, 9.3], "RPBE": [4.4, 5.5, 6.3], "range": [3.5, 3.2, 3.0], "range_without_RPBE": [0.7, 0.6, 0.6]}}}, "in_rev-vdW-DF2": {"apart": {"Al(CH3CH(CH2)CH3)(acac)*": "Al to 2 Al and 1 Co; C to 1 Co (×2); O to 1 Al (×2); C to 1 Al and 1 Co", "Al(acac)*": "Al to 2 Al and 2 Co", "CH3CH(CH2)CH3*": "C to 1 Al and 2 Co"}, "along_the_path": {"before": {"eV_against_the_top_on_the_structures_mesh": -0.06, "parting_Al1–C2_Å": 2.49, "bonded": "Al to 2 Al and 2 Co; C to 1 Co; H to 1 Co"}, "top": {"eV_against_the_top_on_the_structures_mesh": 0.0, "parting_Al1–C2_Å": 3.23, "bonded": "Al to 2 Al and 2 Co; C to 1 Al and 1 Co; H to 1 Co"}, "after": {"eV_against_the_top_on_the_structures_mesh": -0.11, "parting_Al1–C2_Å": 3.54, "bonded": "Al to 2 Al and 2 Co; C to 1 Al and 2 Co; C to 1 Co; H to 1 Co"}}, "at_the_top": {"bonds_to_the_slab_Å": {"Al1–Co(s)": [2.21, 2.79], "Al1–Al(s)": [2.88, 2.89], "C2–Co(s)": [2.17], "C2–Al(s)": [2.36], "H6–Co(s)": [1.74]}, "own_bonds_Å": {"C2–C5": 1.54, "C5–H6": 1.16, "C5–C7": 1.53, "C5–C11": 1.53, "C15–C19": 1.49, "Al1–O20": 1.83, "C19–O20": 1.3, "C19–C21": 1.4, "C21–C23": 1.4, "C23–C24": 1.49, "Al1–O28": 1.83, "C23–O28": 1.29}, "bader_charge_e": 0.46, "bader_charges_e": {"Al1": 1.9, "C2": -0.41, "C5": 0.03, "C7": 0.02, "C11": 0.01, "C15": 0.02, "C19": 0.73, "O20": -1.31, "C21": -0.04, "C23": 0.73, "C24": 0.02, "O28": -1.31}, "work_function_eV": {"clean": 5.01, "with_it": 3.45}, "d_band_centre_of_the_bonded_atoms_when_clean_eV": -0.72, "largest_move_of_a_slab_atom_Å": 0.25, "wavenumbers_cm-1": "64i 24 38 46 62 69 96 102 116 122 131 138 142 159 167 183 221 245 264 280 327 354 394 396 413 437 527 531 533 596 644 682 787 798 856 922 936 936 938 1002 1004 1007 1016 1017 1048 1099 1128 1157 1171 1219 1284 1338 1342 1345 1349 1362 1366 1413 1414 1418 1419 1423 1431 1436 1439 1491 1496 1523 2218 2812 2906 2909 2911 2943 2951 2966 2973 2993 2996 2999 3003 3056 3056 3121", "structure_Å": "Al1 0.00 0.00 1.87; C2 2.24 2.33 1.82; H3 1.54 3.13 2.14; H4 1.89 1.44 2.37; C5 3.64 2.67 2.37; H6 4.45 2.93 1.58; C7 3.60 3.93 3.25; H8 3.17 4.78 2.70; H9 4.61 4.21 3.59; H10 2.97 3.74 4.13; C11 4.25 1.50 3.15; H12 5.30 1.69 3.40; H13 4.20 0.55 2.59; H14 3.68 1.36 4.09; C15 2.16 -1.36 5.13; H16 1.76 -2.39 5.15; H17 2.33 -1.00 6.15; H18 3.12 -1.41 4.58; C19 1.21 -0.49 4.37; O20 0.95 -0.88 3.16; C21 0.67 0.68 4.93; H22 0.95 0.94 5.95; C23 -0.25 1.50 4.25; C24 -0.82 2.72 4.87; H25 -0.54 3.60 4.26; H26 -0.49 2.87 5.91; H27 -1.92 2.67 4.84; O28 -0.64 1.25 3.04; Al(s) -0.69 2.00 -0.09; Al(s) 1.68 -1.34 -0.06; Co(s) -0.67 -0.49 -0.18; Co(s) 1.74 1.20 0.04; Al(s) 1.59 3.65 -0.03; Co(s) 3.96 2.75 -0.08"}}, "notes": ["Whatever has over nine atoms other than H is in a wider cell than the rest. Each energy is taken against its own cell's clean slab."], "doubts": ["Some of these results are doubtful; see the notes after them."], "notes_on_the_results": {"doubts": ["Al(CH3CH(CH2)CH3)(acac)* had the program's warning on its electronic state: unconfirmed nonmagnetic state."]}, "run_times": ["a search for a fragment's poses with the learned potential PET-MAD (140 atoms): 1,221 s on 16 vCPUs (AMD EPYC).", "a search for a step's saddles with the learned potential PET-MAD (140 atoms): 2,719 s on 16 vCPUs (AMD EPYC).", "rev-vdW-DF2 search for a saddle and its ends in our DFT code, with the learned potential PET-MAD choosing the steps (140 atoms): 486 s on 16 vCPUs (AMD EPYC).", "rev-vdW-DF2 relaxation of a slab in our DFT code (112 atoms): 90 s on 16 vCPUs (AMD EPYC).", "rev-vdW-DF2 single point on a slab in our DFT code, with a search for lower electronic states, 3 runs (112 to 140 atoms): 39 to 3,824 s each on 16 vCPUs (AMD EPYC, Intel Xeon).", "r²SCAN+rVV10 single point on a slab in our DFT code, with a search for lower electronic states, 2 runs (112 to 140 atoms): 207 to 229 s each on 16 vCPUs (AMD EPYC).", "optB88-vdW single point on a slab in our DFT code, with a search for lower electronic states, 2 runs (112 to 140 atoms): 59 to 191 s each on 16 vCPUs (AMD EPYC, Intel Xeon).", "RPBE single point on a slab in our DFT code, with a search for lower electronic states, 2 runs (112 to 140 atoms): 37 to 52 s each on 16 vCPUs (AMD EPYC, Intel Xeon).", "searches for saddles and their ends with a learned potential, and not DFT (140 atoms): 35 s on one shared H100.", "rev-vdW-DF2 force constants of an adsorbate by finite differences in our DFT code, 5 runs (140 atoms): 838 to 4,046 s each on 16 vCPUs (AMD EPYC, Intel Xeon)."]}